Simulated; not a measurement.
{"formula": "CaZrIr4", "space_group": "F-43m", "property": "Bader charges", "method": {"name": "r²SCAN, with Bader's analysis of the density", "program": "our DFT code", "known_error": "In our tests on over 100 crystals, our DFT code's and VASP's mean charges of an element differed by 0.01 e in the median, and by about 0.3 e at most, in perchlorates, where our DFT code's match a calculation with all the electrons."}, "notes": ["A Bader charge is not an oxidation state: in a salt it's usually smaller, and in an alloy it also counts how the atoms share the space.", "Our own script averages the atoms' charges, and gives any maximum of the density on a bond between two like atoms of a non-metal or metalloid to those atoms.", "Electrons between the atoms, as in an electride, count as an atom's unless the density has a maximum there.", "The values leave out spin–orbit coupling."], "values": {"mean_charges_e": {"Ca": 1.34, "Zr": 1.78, "Ir": -0.78}, "mean_basin_volumes_Å3": {"Ca": 11.4, "Zr": 14.1, "Ir": 19.4}}, "structure": {"cell": {"a": 7.441}, "sites": [["Ca", "4a", 0, 0, 0], ["Zr", "4c", 0.25, 0.25, 0.25], ["Ir", "16e", 0.6251, 0.6251, 0.6251]], "relaxed_in": "r²SCAN", "starting_structure": "a calculated one from the Alexandria database"}, "ground_state": {"method": "r²SCAN", "program": "our DFT code", "energy_above_hull_meV_per_atom": 66, "magnetic_order": "none"}, "run_times": {"this_property": ["Our DFT code, r²SCAN single point with Bader charges (6 atoms, 1,024 k-points): 12 s on 4 vCPUs (AMD EPYC)."]}}